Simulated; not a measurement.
{"what": "The passage of one Re atom through monolayer h-BN with a Stone–Wales defect.", "series": ["Metals through monolayer h-BN with a Stone–Wales defect (the metal changes)", "Re through openings in monolayer h-BN (the opening changes)", "Re through sheets with a Stone–Wales defect (the sheet changes)"], "method": "Plane-wave PAW DFT in our DFT code, with a smooth cutoff about 510 eV, Gaussian smearing of 0.01 eV, a dipole correction and a search for lower electronic states at each minimum and top. Structures, and every value that names no other method, are from r²SCAN+rVV10 on Γ alone, at its own lattice constant. The values of HSE06+rVV10, rev-vdW-DF2, RPBE are single points at those structures, and not their own minima or saddles. HSE06's rVV10 has our DFT code's own fitted damping. RPBE has no dispersion. The periodic cell is neutral, with one guest, and the sheet free-standing, with no substrate, metal film or field. Energies are static, with no zero-point or thermal terms, and with collinear spin and no spin–orbit coupling.", "search": "The learned potential PET-MAD-S 1.6 proposed the structures: it dropped the atom on up to ten spots of each face (or of one, where they're alike) and put it at 16 random places in the sheet, all within 2.5 Å of the defect's middle, and relaxed 15 ways through, of which 2 had their minima relaxed in DFT. The minima and tops given here were then relaxed in r²SCAN+rVV10, with every atom free and the cell fixed, the tops by a climbing elastic band. The atom was also dropped into the widest channel in r²SCAN+rVV10 itself. The path is the lowest over all those hops, which may be joined through copies by symmetry. Hops that looked far lower than the highest weren't climbed. No path was tried on which the atom stays behind in place of one of the sheet's, so a lower route may exist.", "lab_check": "The barriers are unchecked, as we found no measured one for a metal's passage through a known opening. Against related measurements, mostly on supported sheets or bulk crystals, r²SCAN+rVV10 missed two of our marks. Taking a top under the free atom's energy plus 0.3 eV as passable, it gave 4 of 5 reported outcomes (3 of them inferred with DFT's help), but not the only one that was blocked, Au at bilayer silica. For K on graphene it gave a binding 46% (0.46 eV) stronger, and a height just over 7% lower, than those on graphite, against marks of 25% and 7%. It met our marks on 6 bond lengths in graphene's holes (1.2% off on average; 4 are EXAFS fits of N-doped carbon powders) and on adatoms' sites and magnetism (5 of 6 right, but not Co's site).", "known_errors": "The search can miss a lower path or minimum. A second one, with other random starts and twice the effort, moved 5 of 58 random cases' barriers by over 0.1 eV: one down by 0.4 eV (53%), and four up by 8 to 14%. Another learned potential led DFT to a barrier over 0.1 eV lower in 2 of 27 (by 4 to 5%), and to such a deeper minimum in 1 of 28 (by 7% of its binding). Cells about twice as large moved 10 barriers by 0.05 eV on average (1.5% of their mean, but 45% of the smallest), and their binding energies by up to 7%, though the cases that depend most on the k-mesh weren't among them. In 4 cases VASP, on the same structures, differed by up to 0.02 eV in the barrier (at most 8%) and up to 0.13 eV in the binding energy (29% of that one).", "definitions": "A minimum counts if the guest has pulled none of the sheet's atoms from its place and lies within 3.3 Å of the defect's axis, or else only where no other was found. A landing is the lowest such one that an atom dropped from that side relaxed into, which can lie within the sheet, or at which the proposed paths stopped at over 0.5 Å from the middle on that side, if the way from there has the same top. A barrier is the path's top over that landing, so it leaves out the energy to get away again afterwards. The binding energy is the free atom's and the empty sheet's, less that of the deepest minimum that counts, which needn't lie on the path. A height is over the sheet's middle plane, as that lies about the atom. The solid metal is hcp Re.", "empty_sheet": {"cell": "B36N36", "unstrained_lattice_constant_A": 2.499, "faces_are_alike": false, "widest_straight_channel_radius_to_the_nuclei_A": 1.52, "buckling_A": 1.64, "cell_moment_muB": {"r²SCAN+rVV10": 0.0, "HSE06+rVV10": 0.0, "rev-vdW-DF2": 0.0, "RPBE": 0.0}, "highest_filled_and_lowest_empty_level_from_the_upper_vacuum_eV": {"r²SCAN+rVV10": [-5.66, -1.74], "HSE06+rVV10": [-6.22, -1.52]}, "about": "This is the lowest form that was found from starts near the plain cut. One whose atoms have hopped to other sites could be lower.", "largest_move_as_the_opening_relaxed_A": 0.89}, "free_atom_moment_muB": {"r²SCAN+rVV10": 5.0, "HSE06+rVV10": 5.0, "rev-vdW-DF2": 5.0, "RPBE": 5.0}, "outcome": "In its deepest minimum the guest has opened a bond of the sheet, and pushed one N 1.9 Å from its site. That minimum still counts, as each atom keeps at least half of its bonds.", "energies": {"barrier_from_above_eV": {"r²SCAN+rVV10": 2.97, "HSE06+rVV10": 3.11, "rev-vdW-DF2": 2.84, "RPBE": 2.83}, "barrier_from_below_eV": {"r²SCAN+rVV10": 2.97, "HSE06+rVV10": 3.11, "rev-vdW-DF2": 2.84, "RPBE": 2.83}, "binding_energy_eV": {"r²SCAN+rVV10": 2.77, "HSE06+rVV10": 2.35, "rev-vdW-DF2": 2.88, "RPBE": 2.03}, "top_over_the_free_atom_eV": {"r²SCAN+rVV10": 0.2, "HSE06+rVV10": 0.76, "rev-vdW-DF2": -0.04, "RPBE": 0.8}, "deepest_minimum_over_the_solid_metal_eV": {"r²SCAN+rVV10": 5.18}, "top_over_the_solid_metal_eV": {"r²SCAN+rVV10": 8.16}, "deepest_minimum_over_an_adatom_on_the_perfect_sheet_eV": {"r²SCAN+rVV10": -2.55, "HSE06+rVV10": -2.14, "rev-vdW-DF2": -2.7, "RPBE": -2.2}, "top_over_an_adatom_on_the_perfect_sheet_eV": {"r²SCAN+rVV10": 0.42, "HSE06+rVV10": 0.97, "rev-vdW-DF2": 0.15, "RPBE": 0.63}}, "agreement": {"barrier_from_above": "The 4 functionals span 0.28 eV (9% of r²SCAN+rVV10's value), and agree on the sign.", "binding_energy": "The 4 functionals span 0.85 eV (31% of r²SCAN+rVV10's value), and agree on the sign.", "top_over_the_free_atom": "The 4 functionals span 0.84 eV (420% of r²SCAN+rVV10's value), and differ in sign."}, "rates": {"about": "log₁₀ of the passages a second of an atom at the upper landing, by Arrhenius's law with an assumed, and not calculated, attempt frequency of 10¹³ per second. It leaves out getting away on the far side, and the atom's leaving by easier ways.", "at_100_C": {"r²SCAN+rVV10": -27.1, "HSE06+rVV10": -29.0, "rev-vdW-DF2": -25.4, "RPBE": -25.2, "spread_in_decades": 3.8}, "at_400_C": {"r²SCAN+rVV10": -9.2, "HSE06+rVV10": -10.3, "rev-vdW-DF2": -8.3, "RPBE": -8.2, "spread_in_decades": 2.1}}, "landing_from_above": {"height_A": 1.44, "nearest_neighbours_A": {"N": [1.99], "B": [1.99, 2.03, 2.03]}, "guest_hirshfeld_moment_muB": 0.84, "guest_bader_charge_e": 0.1, "sheet_bonds_opened": ["B–B from 1.69 to 2.38 Å", "B–N from 1.49 to 2.80 Å"], "largest_move_of_a_sheet_atom_A": 1.91, "cell_moment_muB": {"r²SCAN+rVV10": 1.0, "HSE06+rVV10": 1.0, "rev-vdW-DF2": 1.0, "RPBE": 1.0}, "highest_filled_and_lowest_empty_level_from_the_upper_vacuum_eV": {"r²SCAN+rVV10": [-4.33, -2.72], "HSE06+rVV10": [-4.82, -2.48]}}, "landing_from_below": {"height_A": -1.44, "nearest_neighbours_A": {"N": [1.99], "B": [1.99, 2.03, 2.03]}, "guest_hirshfeld_moment_muB": 0.84, "guest_bader_charge_e": 0.1, "sheet_bonds_opened": ["B–B from 1.69 to 2.38 Å", "B–N from 1.49 to 2.80 Å"], "largest_move_of_a_sheet_atom_A": 2.12, "cell_moment_muB": {"r²SCAN+rVV10": 1.0, "HSE06+rVV10": 1.0, "rev-vdW-DF2": 1.0, "RPBE": 1.0}, "highest_filled_and_lowest_empty_level_from_the_upper_vacuum_eV": {"r²SCAN+rVV10": [-4.53, -2.94], "HSE06+rVV10": [-5.07, -2.74]}}, "top_of_the_path": {"height_A": -0.21, "nearest_neighbours_A": {"N": [1.94, 2.0], "B": [1.96, 2.06, 2.08]}, "guest_hirshfeld_moment_muB": 0.56, "guest_bader_charge_e": 0.59, "sheet_bonds_opened": ["B–N from 1.49 to 2.58 Å", "B–N from 1.46 to 2.93 Å"], "largest_move_of_a_sheet_atom_A": 1.55, "cell_moment_muB": {"r²SCAN+rVV10": 1.0, "HSE06+rVV10": 1.0, "rev-vdW-DF2": 1.0, "RPBE": 1.0}, "highest_filled_and_lowest_empty_level_from_the_upper_vacuum_eV": {"r²SCAN+rVV10": [-4.22, -2.75], "HSE06+rVV10": [-4.69, -2.53]}, "energy_of_bending_the_sheet_alone_eV": 9.64}, "lower_minimum_away_from_the_opening": {"under_the_deepest_that_counts_eV": 4.38, "height_A": 2.38, "from_the_axis_A": 3.34, "nearest_neighbours_A": {"B": [2.31]}, "sheet_bonds_opened": ["B–B from 1.69 to 2.49 Å", "N–N from 1.45 to 2.50 Å"], "sheet_bonds_made": ["B–N from 2.47 to 1.45 Å", "B–N from 2.64 to 1.44 Å"]}, "path": {"about": "From above to below, in r²SCAN+rVV10. Energies count from the landing from above, and the images' include the smearing's entropy.", "steps": [{"minimum_eV": 0.0, "height_A": 1.44, "nearest_neighbours_A": {"N": [1.99], "B": [1.99, 2.03, 2.03]}}, {"hop": "climbed", "top_eV": 2.97, "images_height_A": [1.44, 1.4, 1.2, 1.11, 0.74, -0.21, -0.92, -1.28, -1.44], "images_eV": [0.0, 0.23, 1.72, 2.26, 2.36, 2.97, 2.11, 1.27, 0.0], "images_cell_moment_muB": [1.0, 1.0, 1.0, 1.0, 1.0, 1.0, 1.0, 1.0, 1.0]}, {"minimum_eV": 0.0, "height_A": -1.44, "nearest_neighbours_A": {"N": [1.99], "B": [1.99, 2.03, 2.03]}}], "crosses_this_far_from_the_axis_A": 1.3, "higher_paths_tops_eV": [3.18]}, "structures": {"about": "Cartesian positions in Å, from r²SCAN+rVV10, of the guest and of 24 of the sheet's atoms about its way.", "cell": [[14.996, 0.0, 0.0], [-7.498, 12.987, 0.0], [0.0, 0.0, 14.0]], "empty": ["B -0.38 -0.44 -0.41", "N 0.29 0.62 0.12", "B -1.72 2.45 0.18", "N -0.36 1.90 0.38", "B 1.82 -3.98 -0.34", "B 0.43 -1.92 -0.59", "N 1.75 -2.51 -0.36", "B 1.76 0.66 0.34", "N 2.94 -0.26 0.14", "B 0.75 2.72 0.72", "N 1.98 1.99 0.79", "B 2.96 -1.73 -0.09", "N 4.25 -2.46 -0.05", "B 4.28 0.40 0.23", "B 3.22 2.64 0.67", "N 4.40 1.84 0.42", "N -3.21 -2.63 -0.62", "B -3.01 0.27 -0.32", "N -1.82 -0.55 -0.58", "N -2.97 1.72 -0.06", "B -0.67 -4.13 -0.63", "N 0.61 -4.77 -0.45", "B -1.95 -1.98 -0.74", "N -0.71 -2.74 -0.86"], "landing_from_above": ["Re 0.83 -0.52 2.03", "B -0.94 -0.19 1.18", "N -0.50 0.94 1.83", "B -1.83 2.58 0.54", "N -0.54 2.13 1.07", "B 1.89 -4.00 0.10", "B 0.55 -1.96 0.63", "N 1.88 -2.56 0.36", "B 2.00 0.43 0.68", "N 3.17 -0.36 0.27", "B 0.69 2.64 0.52", "N 1.91 1.86 0.40", "B 3.13 -1.81 0.23", "N 4.37 -2.53 0.01", "B 4.40 0.36 0.04", "B 3.15 2.53 0.04", "N 4.39 1.80 -0.03", "N -3.13 -2.57 -0.36", "B -3.12 0.33 0.19", "N -1.95 -0.51 0.29", "N -3.07 1.77 0.38", "B -0.61 -4.01 -0.16", "N 0.65 -4.72 -0.05", "B -1.90 -1.91 -0.05", "N -0.64 -2.59 0.04"], "landing_from_below": ["Re 0.82 -0.53 -2.03", "B -0.95 -0.19 -1.18", "N -0.50 0.94 -1.82", "B -1.83 2.58 -0.54", "N -0.54 2.13 -1.07", "B 1.89 -3.99 -0.09", "B 0.55 -1.96 -0.62", "N 1.88 -2.56 -0.36", "B 2.00 0.43 -0.68", "N 3.17 -0.35 -0.28", "B 0.69 2.64 -0.52", "N 1.91 1.86 -0.39", "B 3.13 -1.81 -0.24", "N 4.38 -2.53 -0.03", "B 4.40 0.36 -0.05", "B 3.15 2.53 -0.04", "N 4.39 1.80 0.02", "N -3.13 -2.57 0.37", "B -3.12 0.33 -0.18", "N -1.96 -0.51 -0.28", "N -3.07 1.77 -0.38", "B -0.61 -4.01 0.18", "N 0.65 -4.72 0.07", "B -1.90 -1.91 0.06", "N -0.64 -2.59 -0.02"], "top_of_the_path": ["Re 0.90 -0.90 -0.74", "B -0.94 -0.28 -1.49", "N -0.21 0.68 -0.84", "B -1.80 2.50 -0.34", "N -0.45 1.90 -0.31", "B 1.88 -3.87 -0.19", "B -0.08 -1.98 -2.06", "N 1.96 -2.43 0.01", "B 2.14 0.45 0.19", "N 3.27 -0.33 0.61", "B 0.75 2.57 0.15", "N 1.99 1.86 0.35", "B 3.20 -1.77 0.37", "N 4.43 -2.52 0.43", "B 4.50 0.40 0.66", "B 3.23 2.57 0.55", "N 4.48 1.85 0.63", "N -3.28 -2.64 -0.46", "B -3.23 0.27 -0.78", "N -2.31 -0.62 -1.49", "N -3.05 1.74 -0.54", "B -0.72 -4.06 -0.75", "N 0.62 -4.61 -0.46", "B -2.26 -2.05 -1.21", "N -1.05 -2.85 -1.55"]}, "run_times": ["relaxation with r²SCAN+rVV10 in our DFT code (2 atoms): 4 s on 8 vCPUs (AMD EPYC).", "starting structures, relaxed by the learned potential PET-MAD-S 1.6 (72 atoms): 128 s on 4 vCPUs (AMD EPYC).", "r²SCAN+rVV10 relaxations in our DFT code, with searches for lower electronic states, 17 runs (72 to 73 atoms): 30 to 586 s each on 16 vCPUs (AMD EPYC, AMD EPYC 9755, Intel Xeon, Intel Xeon Platinum 8488C).", "a search for resting places and paths, by the learned potential PET-MAD-S 1.6 (73 atoms): 1,659 s on 8 vCPUs (AMD EPYC).", "r²SCAN+rVV10 climbing elastic band in our DFT code, with a search for lower electronic states at its top, 8 runs (73 atoms): 433 to 2,787 s each on 16 vCPUs (AMD EPYC, AMD EPYC 9755, Intel Xeon).", "single points in our DFT code, with searches for lower electronic states, by r²SCAN+rVV10, rev-vdW-DF2, RPBE, 5 runs (1 to 73 atoms): 37 to 161 s each on 16 vCPUs (AMD EPYC, AMD EPYC 9755, Intel Xeon Platinum 8488C).", "HSE06+rVV10 single point in our DFT code, started from r²SCAN+rVV10's, with searches for lower electronic states, 3 runs (73 atoms): 17 to 26 s each on one H100.", "single points in our DFT code, with searches for lower electronic states, by r²SCAN+rVV10 (72 atoms): 87 s on 16 vCPUs (AMD EPYC 9755).", "HSE06+rVV10 single point in our DFT code, started from r²SCAN+rVV10's, with searches for lower electronic states, 2 runs (1 to 72 atoms): 15 to 19 s each on one H200.", "r²SCAN+rVV10 relaxation of the solid metal in our DFT code (2 atoms): 11 s on 8 vCPUs (AMD EPYC)."]}